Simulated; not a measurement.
{"series": "Core levels of the products of the adsorption of Si2H6 on the Cl-ended (100) faces of Si and Ge", "what_changes": "the share of Ge", "about": "These values are gathered from the members' own records, and the series may have further members that aren't given here. A pair of members is compared in the methods that have both. The methods disagree on it if two put it in opposite orders, each by more than any stated margin, and it's otherwise too close to tell if one is within that margin. Signs are counted likewise. A percentage is null where the mean size is within the margin. Agreement between methods doesn't show that they're right.", "quantities": [{"quantity": "Si 2p3/2 binding energy from the clean face's vacuum level, in eV", "methods_and_checks": ["Plane-wave PAW DFT in VASP 6.6.1, as the difference of total energies with and without a core hole, corrected on a surface for the hole's periodic images. Each functional takes the same structure, which r²SCAN+rVV10 in our DFT code relaxed, mostly from a learned potential's proposal. Each element's binding energies are tied to one measured line, so the functionals' agreement on their size shows little, and it's their changes between members that test them. The runs have a frozen core, and on our test molecules r²SCAN's 2p shifts of Al, Si, P and S were on average 6 to 7% larger than all-electron PySCF's, by up to 0.6 eV, and some metals' were off by as large a share or more. A small shift whose initial- and final-state parts nearly cancel can be off by a larger one. A member with unlike atoms of an element gives the sort that its note names. Unless the quantity names an element, that atom can be of another element from one member to the next, as the one that binds comes first. Outside metals each face has its own zero, its vacuum level, so a change of binding energy between faces includes that of their potentials, and spectra wouldn't show it as it stands. Members can differ in their site and coverage, and their own records have the known errors."], "members": [{"member": "Si(100)-(2×1), with one Cl on each dimer atom", "note": "2p3/2 of Si in SiH3, bonded to 3 H, and to Si of the surface; its sort is unchecked against measurements", "r²SCAN": 105.31, "HSE06": 105.38, "PBEsol": 105.27}, {"member": "Si₀.₅Ge₀.₅(100)-(2×1), with one Cl on each dimer atom", "note": "2p3/2 of Si in SiH3, bonded to 3 H, and to Ge of the surface; its sort is unchecked against measurements", "r²SCAN": 105.53, "HSE06": 105.58, "PBEsol": 105.48}], "agreement": {"margin": 0.1, "all methods": {"on_each_member's_sign": {"agree": 2, "disagree": 0}, "on_each_pair's_order": {"agree": 1, "disagree": 0}}, "HSE06 against r²SCAN": {"on_each_member's_sign": {"agree": 2, "disagree": 0}, "on_each_pair's_order": {"agree": 1, "disagree": 0}, "mean_difference": 0.06, "mean_absolute_difference_as_percent_of_the_mean_size": 0.1, "mean_absolute_difference_in_changes_between_members_as_percent_of_their_mean_size": 9.1}, "PBEsol against r²SCAN": {"on_each_member's_sign": {"agree": 2, "disagree": 0}, "on_each_pair's_order": {"agree": 1, "disagree": 0}, "mean_difference": -0.045, "mean_absolute_difference_as_percent_of_the_mean_size": 0.0, "mean_absolute_difference_in_changes_between_members_as_percent_of_their_mean_size": 4.5}}}, {"quantity": "shift from free Si2H6's Si bonded to 3 H and Si, in eV", "methods_and_checks": ["Plane-wave PAW DFT in VASP 6.6.1, as the difference of total energies with and without a core hole, corrected on a surface for the hole's periodic images. Each functional takes the same structure, which r²SCAN+rVV10 in our DFT code relaxed, mostly from a learned potential's proposal. Each element's binding energies are tied to one measured line, so the functionals' agreement on their size shows little, and it's their changes between members that test them. The runs have a frozen core, and on our test molecules r²SCAN's 2p shifts of Al, Si, P and S were on average 6 to 7% larger than all-electron PySCF's, by up to 0.6 eV, and some metals' were off by as large a share or more. A small shift whose initial- and final-state parts nearly cancel can be off by a larger one. A member with unlike atoms of an element gives the sort that its note names. Unless the quantity names an element, that atom can be of another element from one member to the next, as the one that binds comes first. Outside metals each face has its own zero, its vacuum level, so a change of binding energy between faces includes that of their potentials, and spectra wouldn't show it as it stands. Members can differ in their site and coverage, and their own records have the known errors."], "members": [{"member": "Si(100)-(2×1), with one Cl on each dimer atom", "note": "2p3/2 of Si in SiH3, bonded to 3 H, and to Si of the surface; counted from free Si2H6's Si bonded to 3 H and Si; its sort is unchecked against measurements", "r²SCAN": -1.27, "HSE06": -1.22, "PBEsol": -1.35}, {"member": "Si₀.₅Ge₀.₅(100)-(2×1), with one Cl on each dimer atom", "note": "2p3/2 of Si in SiH3, bonded to 3 H, and to Ge of the surface; counted from free Si2H6's Si bonded to 3 H and Si; its sort is unchecked against measurements", "r²SCAN": -1.05, "HSE06": -1.02, "PBEsol": -1.15}], "agreement": {"margin": 0.1, "all methods": {"on_each_member's_sign": {"agree": 2, "disagree": 0}, "on_each_pair's_order": {"agree": 1, "disagree": 0}}, "HSE06 against r²SCAN": {"on_each_member's_sign": {"agree": 2, "disagree": 0}, "on_each_pair's_order": {"agree": 1, "disagree": 0}, "mean_difference": 0.04, "mean_absolute_difference_as_percent_of_the_mean_size": 3.4, "mean_absolute_difference_in_changes_between_members_as_percent_of_their_mean_size": 9.1}, "PBEsol against r²SCAN": {"on_each_member's_sign": {"agree": 2, "disagree": 0}, "on_each_pair's_order": {"agree": 1, "disagree": 0}, "mean_difference": -0.09, "mean_absolute_difference_as_percent_of_the_mean_size": 7.8, "mean_absolute_difference_in_changes_between_members_as_percent_of_their_mean_size": 9.1}}}, {"quantity": "shift from the substrate's own line, of a surface atom that the species has changed, in eV", "methods_and_checks": ["Plane-wave PAW DFT in VASP 6.6.1, as the difference of total energies with and without a core hole, corrected on a surface for the hole's periodic images. Each functional takes the same structure, which r²SCAN+rVV10 in our DFT code relaxed, mostly from a learned potential's proposal. Each element's binding energies are tied to one measured line, so the functionals' agreement on their size shows little, and it's their changes between members that test them. The runs have a frozen core, and on our test molecules r²SCAN's 2p shifts of Al, Si, P and S were on average 6 to 7% larger than all-electron PySCF's, by up to 0.6 eV, and some metals' were off by as large a share or more. A small shift whose initial- and final-state parts nearly cancel can be off by a larger one. A member with unlike atoms of an element gives the sort that its note names. Unless the quantity names an element, that atom can be of another element from one member to the next, as the one that binds comes first. Outside metals each face has its own zero, its vacuum level, so a change of binding energy between faces includes that of their potentials, and spectra wouldn't show it as it stands. Members can differ in their site and coverage, and their own records have the known errors."], "members": [{"member": "Si(100)-(2×1), with one Cl on each dimer atom", "note": "2p3/2 of surface Si bonded to 3 Si, and to Si of the species; its sort is unchecked against measurements", "r²SCAN": -0.01, "HSE06": -0.01, "PBEsol": -0.01}, {"member": "Si₀.₅Ge₀.₅(100)-(2×1), with one Cl on each dimer atom", "note": "3d5/2 of surface Ge bonded to 2 Si and Ge, and to Si of the species; its sort is unchecked against measurements", "r²SCAN": -0.12, "HSE06": -0.12, "PBEsol": -0.1}], "agreement": {"margin": 0.1, "all methods": {"on_each_member's_sign": {"agree": 0, "disagree": 0, "too_close_to_tell": 2}, "on_each_pair's_order": {"agree": 0, "disagree": 0, "too_close_to_tell": 1}}, "HSE06 against r²SCAN": {"on_each_member's_sign": {"agree": 1, "disagree": 0, "too_close_to_tell": 1}, "on_each_pair's_order": {"agree": 1, "disagree": 0}, "mean_difference": 0.0, "mean_absolute_difference_as_percent_of_the_mean_size": null, "mean_absolute_difference_in_changes_between_members_as_percent_of_their_mean_size": 0.0}, "PBEsol against r²SCAN": {"on_each_member's_sign": {"agree": 0, "disagree": 0, "too_close_to_tell": 2}, "on_each_pair's_order": {"agree": 0, "disagree": 0, "too_close_to_tell": 1}, "mean_difference": 0.01, "mean_absolute_difference_as_percent_of_the_mean_size": null, "mean_absolute_difference_in_changes_between_members_as_percent_of_their_mean_size": 18.2}}}]}